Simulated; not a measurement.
{"formula": "Ca2Au3Ga4Sn", "space_group": "P-4m2", "property": "Mössbauer parameters", "of": {"nucleus": "197Au"}, "method": {"name": "r²SCAN", "program": "dft", "known_error": "Those of linear gold(I) were 11 to 38% too small, and those of square-planar gold(III) up to 1.9 mm/s off, most of all where the measured one is near zero."}, "notes": ["Spin–orbit coupling is left out, which can move the gradients at and beside Au and Sn. In our tests it moved some heavy elements' by next to nothing, and Bi's in Bi₂Se₃ by over half.", "The line was fitted to shifts from −1.47 to +2.45 mm/s, so one outside that range may be further off."], "values": {"sites": {"Au1": {"isomer_shift_mm_per_s": null, "quadrupole_splitting_mm_per_s": -0.94, "Vzz_1e21_V_per_m2": -8.87, "asymmetry": 0, "Vzz_axis": "along c"}, "Au2": {"isomer_shift_mm_per_s": null, "quadrupole_splitting_mm_per_s": -0.82, "Vzz_1e21_V_per_m2": -7.5, "asymmetry": 0.42, "Vzz_axis": "along c (towards a neighbouring Ga)"}}}, "structure": {"cell": {"a": 4.301, "c": 11.286}, "sites": [["Ca", "2g", 0, 0.5, 0.2593], ["Au", "1a", 0, 0, 0], ["Au", "2g", 0, 0.5, 0.6307], ["Ga", "1c", 0.5, 0.5, 0.5], ["Ga", "1d", 0, 0, 0.5], ["Ga", "2g", 0, 0.5, 0.8508], ["Sn", "1b", 0.5, 0.5, 0]], "relaxed_in": "r²SCAN", "starting_structure": "a calculated one from the Alexandria database"}, "ground_state": {"method": "r²SCAN", "program": "dft", "energy_above_hull_meV_per_atom": 24, "magnetic_order": "none"}, "notes_on_the_results": {"notes": ["The parameters are for atoms at rest. Velocities are for the γ ray of 77.3 keV. The splitting has the sign of eQVzz, for the ground level's tabulated quadrupole moment Q of +547 mb (Stone, IAEA, INDC(NDS)-0833, 2021). A site's number counts its element's sites in the structure's order.", "At Au1 the isomer shift comes out as +2.68 mm/s.", "At Au2 the isomer shift comes out as +4.48 mm/s.", "By Löwdin's projections in the DFT code, Au1's d orbitals hold 9.62 electrons, and dxy + dx²−y² − (dxz + dyz)/2 − dz² is +0.02, with z along the axis of Vzz; Au2's d orbitals hold 9.56 electrons, and dxy + dx²−y² − (dxz + dyz)/2 − dz² is +0.01, with z along the axis of Vzz. These counts move charge from anions to cations, so they compare only between sites with like neighbours, and to about 0.03 electron. A positive imbalance makes Vzz more positive, but uneven p orbitals, which aren't counted, often outweigh it.", "The isomer shift is against a source in Pt, from the density at the nucleus by a straight line that is fitted to the measured shifts of 12 sites. It misses those by nearly a fifth of their range, so the shift isn't given as a value."]}, "run_times": {"this_property": ["r²SCAN single point with electric field gradients (10 atoms, 1,960 k-points): 2.9 min on 4 vCPUs (Intel Xeon).", "r²SCAN single point with electric field gradients on a coarser k-mesh as a check (10 atoms, 968 k-points): 48 s on 4 vCPUs (Intel Xeon).", "r²SCAN single point (10 atoms, 384 k-points): 32 s on 4 vCPUs (AMD EPYC).", "Together these used 17 vCPU-minutes."]}}